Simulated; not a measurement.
{"formula": "BiMgCo3O8", "space_group": "R-3m", "property": "spin–orbit splittings at the band edges", "method": {"name": "r²SCAN with spin–orbit coupling", "program": "dft", "known_error": "In our tests on 11 semiconductors with no atom heavier than tellurium, r²SCAN's split-off energies were typically 5% under the measured ones (in Carrier and Wei, arXiv:cond-mat/0403409), while its gaps are usually too narrow, and its spin splittings have had only one test against measurement (Sakano et al., arXiv:1205.3005)."}, "notes": ["The bands, and so the gap, were made self-consistent with spin–orbit coupling, with no atom moved.", "The crystal has an inversion, which with time reversal keeps every level twofold, so no band's spins are split.", "Coordinates of k are in the reciprocal axes of the conventional cell.", "The remaining notes are on the crystal's structure and ground state.", "In a compound of low-spin Fe, Co or Ni without moments, the gap in r²SCAN+U can be too wide as well as too narrow."], "caution": "Some of these results are doubtful; see the notes after them.", "structure": {"cell": {"a": 5.706, "c": 15.498}, "sites": [["Bi", "3a", 0, 0, 0], ["Mg", "3b", 0, 0, 0.5], ["Co", "9d", 0.5, 0, 0.5], ["O", "6c", 0, 0, 0.229], ["O", "18h", 0.1552, 0.8448, 0.0993]], "relaxed_in": "r²SCAN+U (U = 2.3 eV on Co)", "starting_structure": "a calculated one from the Materials Project"}, "values": {"r²SCAN_gap_without_the_coupling_eV": 0.21, "r²SCAN_gap_with_the_coupling_eV": 0.21, "valence_top_at": "zone-boundary point k = (0, 0.5, 1)", "conduction_bottom_at": "Γ", "valence_spin_splitting_meV": 0, "valence_spin_splitting_coefficient_α_eV_Å": 0, "conduction_spin_splitting_meV": 0, "conduction_spin_splitting_coefficient_α_eV_Å": 0}, "ground_state": {"method": "r²SCAN+U", "program": "dft", "energy_above_hull_meV_per_atom": 86, "magnetic_order": "none"}, "notes_on_the_results": {"notes": ["In so narrow a gap the coupling may have inverted the bands, which this calculation doesn't check.", "Without the coupling, neither edge is a threefold level that lies clear of the other bands, so no split-off energy is given.", "The remaining notes are on the crystal's structure and ground state.", "Learned potentials relaxed some other structures of this formula and put them higher, and DFT didn't calculate them, so one may still be lower."]}, "run_times": {"this_property": ["r²SCAN single point, 2 runs (13 atoms): 7 s (4×4×4 k-mesh) and 9 s (320 k-points) on 4 vCPUs (AMD EPYC).", "r²SCAN single point with band energies, 2 runs (13 atoms, 196 k-points): 9 s (bands at 8 k-points) and 15 s (bands at 94 k-points) on 4 vCPUs (AMD EPYC).", "r²SCAN+SOC single point with band energies (13 atoms, 100 k-points, with a search for the band edges over many further k-points): 11 s on 16 vCPUs (AMD EPYC).", "Together these used 5.6 vCPU-minutes."]}}